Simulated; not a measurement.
{"formula": "Ag2CoScF7", "space_group": "Imma", "property": "vacancy", "of": {"defect": "Co vacancy", "charge": 0}, "method": {"name": "r²SCAN+U (U = 2.3 eV on Co) supercell, relaxed in a fixed cell", "program": "dft", "known_error": ""}, "notes": ["Only the neutral defect was calculated, though in a crystal with a gap a charged one may cost less.", "The remaining notes are on the crystal's structure and ground state.", "In our tests on five chlorides and bromides, the gap in r²SCAN with a U was up to 1.5 eV too narrow. We have tested no fluoride, whose gap may be several eV too narrow.", "r²SCAN+U can choose the wrong magnetic order, or give one to a crystal that really has none."], "structure": {"cell": {"a": 7.486, "b": 10.544, "c": 7.804}, "sites": [["Ag", "4a", 0, 0, 0], ["Ag", "4c", 0.25, 0.25, 0.25], ["Co", "4d", 0.25, 0.25, 0.75], ["Sc", "4b", 0, 0, 0.5], ["F", "4e", 0, 0.25, 0.8369], ["F", "8h", 0, 0.0941, 0.271], ["F", "16j", 0.1982, 0.1186, 0.5646]], "relaxed_in": "r²SCAN+U (U = 2.3 eV on Co)", "starting_structure": "a calculated one from the Materials Cloud three-dimensional crystals database, as copied in the data set Massive Atomic Diversity"}, "values": {"formation_energy_with_its_atom_put_in_its_element_eV": null, "element_as": null, "change_of_net_moment_muB": null}, "ground_state": {"method": "r²SCAN+U", "program": "dft", "energy_above_hull_meV_per_atom": 19, "magnetic_order": "antiferromagnetic"}, "notes_on_the_results": {"notes": ["Its energy isn't settled. The crystal itself has a lower form, into which the defect lets it relax. With the atom put back, the supercell of 88 atoms relaxes to 3 meV per atom under the crystal, or 0.24 eV in all. There F has moved furthest, by 0.39 Å, and to within 0.1 Å the space group is Cc. It changes how the orbitals are filled over 5.3 Å away, so the supercell has left the crystal's state. In a supercell of 88 atoms that repeats every 10.8 Å, the calculation gave 4.65 eV for the vacancy, against Co's fitted energy. That is after 0.20 eV was taken off, by an estimate, for electrons or holes that crowd the bands. The vacancy is set against the supercell relaxed without it, which lies 0.24 eV under the undistorted crystal. The cell's net moment changed by 5.00 μB. A lone vacancy's energy in this crystal may be very different, so nothing here counts as a value. A learned potential (PET-OMat) gave DFT its first guess. Two further starting structures for DFT had a new bond between two of the vacancy's anions. One of those gave the lowest form, though those anions moved apart again. Its lead over the other forms may include the crystal's own gain."]}, "run_times": {"this_property": ["The learned potential PET-OMat, relaxations of a supercell with a vacancy (87 atoms, 1 defect position): 78 s on 16 vCPUs (Intel Xeon).", "r²SCAN+U relaxation in a fixed cell, 13 runs (9 k-points, spin-polarised): from 5.0 min (87 atoms, 18 steps) to 33 min (87 atoms, 32 steps) on 16 vCPUs (AMD EPYC), summing to 3.5 h.", "r²SCAN+U single point, 2 runs (22 atoms, spin-polarised): 42 s (4×4×4 k-mesh) and 47 s (36 k-points) on 4 vCPUs (Intel Xeon).", "r²SCAN+U single point, 3 runs (16 k-points, spin-polarised): from 1.8 min (87 atoms) to 4.2 min (88 atoms) on 16 vCPUs, summing to 9.7 min.", "Together these used 59 vCPU-hours.", "Its runs, timed or not, include those on the perfect crystal, but not any shared ones behind its element's energy."]}}